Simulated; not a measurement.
{"formula": "Ba2Pt4Bi3Sb", "space_group": "P-4m2", "property": "plasma frequency and Fermi velocity", "method": {"name": "r²SCAN+rVV10", "program": "The DFT code and BoltzTraP2 26.3.1", "known_error": "In our tests on 28 metals, its plasma frequencies missed the measured ones by 13% in the median and were mostly too high, most of all in the magnets Fe and FeSn, at 1.7 and 2.6 times the measured."}, "notes": ["BoltzTraP2 interpolated the bands from 196 irreducible k-points. The sums over the Fermi surface are at 300 K, without spin–orbit coupling. The plasma frequency is Drude's, unscreened. All electrons are taken to have one mean free path λ, which isn't calculated. Correlations that make electrons heavier are left out."], "structure": {"cell": {"a": 4.902, "c": 10.646}, "sites": [["Ba", "2g", 0, 0.5, 0.2435], ["Pt", "1a", 0, 0, 0], ["Pt", "1b", 0.5, 0.5, 0], ["Pt", "2g", 0, 0.5, 0.6159], ["Bi", "1c", 0.5, 0.5, 0.5], ["Bi", "2g", 0, 0.5, 0.8762], ["Sb", "1d", 0, 0, 0.5]], "relaxed_in": "r²SCAN+rVV10", "starting_structure": "a calculated one from the Alexandria database"}, "values": {"plasma_frequency_eV": 3.65, "rms_fermi_velocity_1e5_m_per_s": 4.91, "resistivity_times_mean_free_path_1e-16_ohm_m2": 21.0, "lowest_plasma_frequency_eV": 1.88, "highest_plasma_frequency_eV": 4.27, "resistivity_times_mean_free_path_along_best_axis_1e-16_ohm_m2": 15.5, "resistivity_times_mean_free_path_along_worst_axis_1e-16_ohm_m2": 71.7}, "ground_state": {"method": "r²SCAN+rVV10", "program": "dft", "energy_above_hull_meV_per_atom": 34, "magnetic_order": "none"}, "notes_on_the_results": {"notes": ["The plasma frequency is 4.27 eV in the ab plane and 1.88 along c, with a root mean square of 3.65. On their own k-mesh, these sums have 0.54 states per eV and atom at the Fermi level.", "The resistivity times λ is 15.5 × 10⁻¹⁶ Ω m² in the ab plane and 71.7 along c, with a harmonic mean of 21.0."]}, "run_times": {"this_property": ["r²SCAN+rVV10 single point with band energies, 5 runs (10 atoms, 192 k-points): from 12 s (bands at 40 k-points) to 41 s (bands at 320 k-points) on 16 vCPUs (AMD EPYC), summing to 2.2 min.", "BoltzTraP2, band interpolation and Boltzmann transport, 3 runs (10 atoms, 5 bands): from 3 s (40 irreducible k-points) to 4 s (196 irreducible k-points) on 4 vCPUs (Intel Xeon), summing to 11 s.", "Together these used 37 vCPU-minutes."]}}